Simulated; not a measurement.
{"formula": "AgGaGeTe4", "space_group": "I-4", "property": "band gap under pressure", "method": {"name": "r²SCAN+rVV10, from cells of slightly less and more volume with the shape and atoms relaxed, at 0 K", "program": "dft", "known_error": "In our tests of r²SCAN on nine mostly stiff crystals without moments, the gap's dE/d ln V was on average 1.0 eV from the measured one and its dE/dP 7 meV per GPa, though a soft crystal's error per GPa can be many times that."}, "notes": ["The slopes leave out spin–orbit coupling, which can change them.", "The remaining notes are on the crystal's structure and ground state.", "r²SCAN+rVV10 puts Cu's and Ag's filled d levels too high, so such a compound's gap is typically 0.6 to 1.1 eV too narrow, and can close.", "With spin–orbit coupling a gap in r²SCAN+rVV10 is usually too narrow, so it needn't be nearer the real one than the gap without."], "structure": {"cell": {"a": 6.094, "c": 11.597}, "sites": [["Ag", "2a", 0, 0, 0], ["Ga", "2c", 0, 0.5, 0.25], ["Ge", "2b", 0, 0, 0.5], ["Te", "8g", 0.2214, 0.2551, 0.6379]], "relaxed_in": "r²SCAN+rVV10", "starting_structure": "a calculated one, made by putting other elements into a structure from the Materials Project or the Crystallography Open Database and relaxing it with the learned potential PET-OMat"}, "values": {"gap_slope_with_pressure_meV_per_GPa": -101, "gap_slope_with_log_volume_eV": 3.42, "least_direct_gap_slope_with_log_volume_eV": -1.26, "hydrostatic_bulk_modulus_GPa": 33.7}, "ground_state": {"method": "r²SCAN+rVV10", "program": "dft", "energy_above_hull_meV_per_atom": 0, "band_gap_eV": 0.73, "band_gap_with_spin_orbit_eV": 0.5, "magnetic_order": "none"}, "notes_on_the_results": {"notes": ["With 2% less and more volume (steps of 0.02 in ln V), and the shape and atoms relaxed, the pressure changes by +0.71 and −0.64 GPa, which is a bulk modulus of 33.7 GPa. Each 1% of volume changes a by 0.40% and c by 0.21%.", "The r²SCAN+rVV10 gap changes by −71 meV when squeezed and by +66 meV when stretched, so dE/d ln V is 3.42 eV and dE/dP is −101.2 meV per GPa.", "The least direct gap changes by +24 meV when squeezed and by −27 meV when stretched, so its dE/d ln V is −1.26 eV and its dE/dP is 37.5 meV per GPa."]}, "run_times": {"this_property": ["r²SCAN+rVV10 relaxation in a fixed cell, 5 runs (7 atoms, 200 k-points): from 6 s (1 step) to 15 s (4 steps) on 16 vCPUs (AMD EPYC), summing to 55 s.", "r²SCAN+rVV10 single point with band energies, 3 runs (7 atoms, 5×5×5 k-mesh, bands at 44 k-points): 18 to 24 s each on 4 vCPUs (AMD EPYC), summing to 66 s.", "Together these used 19 vCPU-minutes."]}}